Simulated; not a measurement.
{"formula": "SrCuSeF", "space_group": "P4/nmm", "property": "point defect", "of": {"defect": "F vacancy"}, "method": {"name": "DD-RSH-CAM supercell at one k-point, with the atoms held where r²SCAN left them after a search in PBEsol, and corrected for its size", "program": "VASP 6.6.1, with our DFT code for the band gap and the permittivities, and pydefect 0.10.1 for the correction", "known_error": "Seven anion vacancies' levels were 0.2 eV from measured ones on average."}, "notes": ["Charges from +1 to −1 were calculated, in a supercell of 64 atoms whose images lie 11.5 Å apart. There, at one mean-value k-point, away from Γ, VASP relaxed six defect structures with PBEsol, and then, with r²SCAN, the best at each charge that the defect held. A relaxation stops, often at its first step in the second functional, once it is predicted to gain under 4 meV more in the first or 8 meV in the second, and that gain is counted. One that runs out of steps may have up to 50 meV left. The size correction (after Kumagai and Oba) uses a static permittivity of 11.5 to 12.7 by axis.", "The remaining notes are on the crystal's structure and ground state.", "r²SCAN puts Cu's and Ag's filled d levels too high, so such a compound's gap is typically 0.6 to 1.1 eV too narrow, and can close."], "structure": {"origin_choice": 2, "cell": {"a": 4.05, "c": 8.846}, "sites": [["Sr", "2c", 0.25, 0.25, 0.3392], ["Cu", "2a", 0.75, 0.25, 0], ["Se", "2c", 0.25, 0.25, 0.8318], ["F", "2b", 0.75, 0.25, 0.5]], "relaxed_in": "r²SCAN", "starting_structure": "a calculated one from the Materials Project"}, "values": {"host_band_gap_eV": 3.45, "stable_charges": [1, 0], "transition_levels": [{"charges": "+1/0", "above_valence_band_eV": 2.21, "below_conduction_band_eV": 1.23}]}, "ground_state": {"method": "r²SCAN", "program": "our DFT code", "energy_above_hull_meV_per_atom": 0, "magnetic_order": "none"}, "notes_on_the_results": {"notes": ["VASP then ran DD-RSH-CAM on three of the defect's structures and on the perfect cell, with the atoms held. Those are the states that were stable in r²SCAN or might become so, and the hybrid hasn't tested any other charge. The valence-band top is the perfect cell's highest level, moved by r²SCAN's step from its k-point to the true top, and the gap of 3.4 eV is DD-RSH-CAM's by our DFT code. DD-RSH-CAM's share of exact exchange falls from 100% at short range to 19% at long range, which is the inverse of the crystal's electronic permittivity, and is half way between at 0.4 Å. In our tests DD-RSH-CAM gives Cu₂O its measured gap, but makes those of CuCl, CuBr and CuI 0.5 to 0.8 eV too wide.", "As the Fermi level rises through the gap, the defect's charge goes from +1 to 0. (+1/0) lies 2.21 eV above the valence-band top and 1.23 eV below the conduction-band bottom. No negative state was found to be stable in the gap (though the crossing (0/−1) lies only 0.01 eV inside the conduction band).", "Counting from the valence-band top, the study from r²SCAN's energies, in HSE06's gap of 2.5 eV, has (+1/0) at 1.67 eV. That puts (+1/0) 0.81 eV below HSE06's conduction-band bottom.", "At a charge of +1, its 4 nearest Sr (at first 2.47 Å away) move about 0.15 Å outwards, and its 4 nearest F (at first 2.86 Å away) move about 0.15 Å inwards. At a charge of 0, with one unpaired electron and 68% of the atoms' spin on four Sr, its 4 nearest Sr (at first 2.47 Å away) move about 0.05 Å outwards, and its 4 nearest F (at first 2.86 Å away) move by under 0.05 Å on average."]}, "run_times": {"this_property": ["Our DFT code, r²SCAN DFPT permittivity and Born charges with their ground state (8 atoms, 100 k-points, further k-points of its own for the field's response): 79 s on 4 vCPUs (AMD EPYC).", "Our DFT code, RPA@r²SCAN dielectric matrix at one q-point with its ground state (8 atoms, 4 k-points, 1,302 empty bands, 150 eV screening cutoff): 18 s on 16 vCPUs (AMD EPYC).", "Our DFT code, DD-RSH-CAM single point (8 atoms, 64 k-points): 22 s on 16 vCPUs (AMD EPYC).", "Our DFT code, r²SCAN single point (8 atoms, 64 k-points): 6 s on 4 vCPUs (AMD EPYC).", "Our DFT code, HSE06 single point (8 atoms, 64 k-points): 15 s on 16 vCPUs (AMD EPYC).", "Our DFT code, r²SCAN single point with band energies (8 atoms, 128 k-points, bands at 4 k-points): 8 s on 4 vCPUs (AMD EPYC).", "Our DFT code, r²SCAN DFPT Γ-point phonons, permittivity and Born charges with their ground state (8 atoms, 100 k-points, further k-points of its own for the field's response): 36 s on 16 vCPUs (AMD EPYC).", "pydefect, finite-size charge corrections, 7 runs: 2 to 4 s each on 4 vCPUs (Intel Xeon), summing to 19 s.", "Its runs, timed or not, include those on the perfect crystal, and the semilocal search for the defect's structures."]}}